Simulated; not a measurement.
{"formula": "Ti2V2Ru", "space_group": "I4/mmm", "property": "surface energy and work function", "of": {"face": "(1 0 3)", "termination": "V, with Ti at 0.49 Å beneath it as cut"}, "method": {"name": "r²SCAN on a slab", "program": "dft", "known_error": "In our r²SCAN tests on four faces of Fe and Ni, work functions were 0.25 to 1.0 eV too low, and Fe's mean surface energy matched measurement; other magnets' are untested."}, "notes": ["The slab was started in the crystal's magnetic order, and no other was tried at the face.", "The surface stress is rough: in our test on one face of a metal, it went from 0.8 to 1.9 N/m with the mesh and the thickness.", "The moments are sizes, for each element's outermost atoms, however deep those lie. Each is within a sphere whose radius is about 0.4 of its atom's shortest bond, so a change in that bond at the face changes the value by that alone.", "The cut breaks 14.3 Ti–Ru (2.64 to 2.67 Å), 14.3 Ti–V (2.72 to 2.74 Å), 14.3 V–V (2.62 to 3.08 Å), 10.7 Ti–Ti (3.04 to 3.08 Å), 7.2 V–Ru (3.16 Å) and 3.6 Ru–Ru (3.08 Å) bonds per nm², for the two new faces together.", "The slab is bare and stoichiometric. A learned potential (PET-OMat) chose its cut and starting positions, from which r²SCAN relaxed it. A reconstruction may have been missed, and no other thickness was tried.", "The remaining notes are on the crystal's structure and ground state.", "r²SCAN can give a metal moments that are too large, or that the real one lacks, and can choose the wrong order.", "r²SCAN's large moments on V made several metals' volumes over 5% too large in our tests."], "caution": "The crystal's structure or ground state is in some doubt; see the notes after the results.", "values": {"surface_energy_J_per_m2": 2.51, "work_function_eV": 3.94, "tensile_surface_stress_averaged_over_directions_N_per_m": 1.9, "outer_atoms_move_out_from_slab_middle_A": {"V": -0.22}, "moment_within_spheres_of_topmost_atoms_μB": {"V": 1.98}, "their_moment_within_spheres_in_the_crystal_μB": {"V": 1.52}}, "structure": {"cell": {"a": 3.081, "c": 15.605}, "sites": [["Ti", "4e", 0, 0, 0.4026], ["V", "4e", 0, 0, 0.2027], ["Ru", "2a", 0, 0, 0]], "relaxed_in": "r²SCAN", "starting_structure": "a calculated one from the Alexandria database", "slab": {"atoms": 40, "thickness_A": 10.6, "surface_cell": {"a": 6.16, "b": 9.21, "gamma": 79.9}}}, "ground_state": {"method": "r²SCAN", "program": "dft", "energy_above_hull_meV_per_atom": 0, "magnetic_order": "antiferromagnetic"}, "notes_on_the_results": {"notes": ["The remaining notes are on the crystal's structure and ground state.", "In its magnetic order, a distortion strains the crystal by up to 0.8%, which is averaged out in the structure that is given."]}, "run_times": {"this_property": ["The learned potential PET-OMat, first guess at the structure, which DFT may not use (10 atoms): 11 s on 4 vCPUs (AMD EPYC).", "The learned potential PET-OMat, screening and relaxations of candidate slabs, 3 runs (at most 96 atoms): from 59 s (1 face) to 2.5 min (14 faces) on 16 vCPUs (AMD EPYC), summing to 4.6 min.", "r²SCAN relaxation in a fixed cell, 4 runs (spin-polarised, cell with vacuum): from 2.6 min (20 atoms, 81 k-points, 5 steps) to 7.5 min (40 atoms, 30 k-points, 9 steps) on 16 vCPUs (Intel Xeon), summing to 25 min.", "r²SCAN single point, 7 runs (spin-polarised): from 55 s (10 atoms, 1,521 k-points) to 5.9 min (40 atoms, 63 k-points, cell with vacuum) on 16 vCPUs (Intel Xeon), summing to 19 min.", "Together these used 13 vCPU-hours.", "These runs were for 4 cuts of its faces together."]}}